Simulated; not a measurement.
{"material": "amorphous HfMgO₃ on monolayer WSe₂", "family": "amorphous insulators on monolayer channels", "design": {"channel": "WSe2", "host": "Hf", "guest": "Mg", "share": 0.5, "nitrogen": 0}, "what": "one periodic stack of amorphous HfMgO₃ and monolayer WSe₂, with two interfaces", "formula": "Hf26Mg26W12H8O82Se24", "method": "A stack is periodic, with one perfect trigonal prismatic sheet of 12 formula units between the two faces of a film of the insulator. The film was melted and quenched alone by the learned potential PET-MAD, with every mass set to 25 u, and four hydrogens on each face, which extra anions balance (two H₂O in an oxide). Restraints kept it within 21 Å, the anions apart, and each hydrogen on an anion near its face. That potential, with D3's dispersion, laid the sheet on the film and set the stack's height. Then r²SCAN+rVV10 relaxed its atoms for up to about eight steps at Γ, and r²SCAN at one other k-point lined up the sheet and the film's middle by the potentials at their atoms. The insulator's edges are medians over 6 cells of the glass alone, which PET-MAD quenched and r²SCAN relaxed. They are from PBE0 with 1/ε∞ of exact exchange, in one snapshot of PET-MAD's zero-point and 300 K vibrations. The sheet is cut from the 2H crystal, as r²SCAN+rVV10 relaxes that. Its edges are the free sheet's in HSE06, each moved as spin–orbit coupling moves r²SCAN's. The code is our DFT code, but for the crystal, the spin–orbit shifts and the glass's ε∞, which are VASP's.", "check_against_measurements": {"summary": "This method failed its check, against 20 barriers for holes by photoemission on MoS₂ and WS₂ of one or more layers. A change of insulator was 1.31 eV off (root mean square), where 0.5 was allowed and predicting no change gives 1.28. The values were 1.0 eV off, and the worst, one each of TiO₂ and ZnO, 2.5 eV. Three changes of channel on silica were 0.95 eV off, against 0.57. Six conduction edges by internal photoemission were from 0.4 eV too low to 1.4 eV too high. These figures are from before hydrogen was tethered to the anions in the melt. The channel's gap, which the barrier for electrons subtracts, is unchecked, as are the density, the permittivity and the bonds.", "properties": {}}, "caveats": ["The barriers rest on the dipoles of the film's faces, which the potential and the assumed amount of hydrogen set, and the standard errors leave that out. The potential feels no long-range field, and nothing keeps a film unpolarised. So a stack's barriers are for the film's middle, between faces whose own can differ by 2 eV. An insulator that is grown on a sheet may meet it quite differently, and its screening of the sheet's gap isn't included.", "A stack has a gap if r²SCAN gives it over 0.3 eV at its one k-point. The others are averaged in, and the mean is unsound if they are the majority.", "By our own rule, a cell is partly crystallised if its cations' strongest Bragg peak is over half a perfect crystal's. Glassy ones have 0.15 to 0.4 of it, and some lie between.", "The hybrid's gaps of these glasses can miss those of real films by about 2 eV either way. Silica's is 9.9 eV against a measured 8.9 (Afanas'ev and Stesmans, 2000).", "The quick quench leaves defects in some films, such as molecules of water, or silicon with under four anions."], "this_stack": {"electron_barrier_ev": 2.072, "hole_barrier_ev": 2.331, "r2scan_gap_at_one_k_point_ev": 2.288}, "mean_of_all_stacks": {"electron_barrier_ev": 2.157, "hole_barrier_ev": 2.246, "percent_with_a_gap": 100.0}, "partly_crystallised": false, "strongest_bragg_peak_of_the_cations": 0.234, "closest_pair_across_without_hydrogen": {"atoms": "Se–Mg", "angstrom": 3.12}, "hydrogens_on_no_anion": 0, "oxygens_with_two_or_more_hydrogens": 0, "quench_ps": 15.0, "structure_from_learned_potential": {"lattice_angstrom": [[11.424, 0.0, 0.0], [-5.712, 9.894, 0.0], [0.0, 0.0, 24.487]], "sites_fractional": [["W", 0.1491, 0.6621, 0.0617], ["Se", 0.8176, 0.3311, 0.9917], ["Se", 0.8188, 0.3304, 0.1277], ["W", 0.3177, 0.9993, 0.0611], ["Se", 0.9851, 0.6639, 0.9929], ["Se", 0.9831, 0.6638, 0.1289], ["W", 0.1536, 0.1647, 0.0592], ["Se", 0.8183, 0.8293, 0.9923], ["Se", 0.818, 0.8315, 0.1281], ["W", 0.3177, 0.4975, 0.0608], ["Se", 0.9855, 0.1641, 0.9915], ["Se", 0.9854, 0.1645, 0.1248], ["W", 0.485, 0.8309, 0.0614], ["Se", 0.1525, 0.4988, 0.9923], ["Se", 0.1503, 0.4957, 0.1288], ["W", 0.4854, 0.3314, 0.0606], ["Se", 0.1518, 0.9966, 0.992], ["Se", 0.1508, 0.9988, 0.1284], ["W", 0.6512, 0.6643, 0.0604], ["Se", 0.3207, 0.3329, 0.9923], ["Se", 0.3179, 0.3304, 0.1284], ["W", 0.8175, 0.9962, 0.0594], ["Se", 0.4835, 0.6647, 0.9929], ["Se", 0.4847, 0.6642, 0.1289], ["W", 0.6519, 0.1646, 0.0602], ["Se", 0.3151, 0.8291, 0.9954], ["Se", 0.3177, 0.832, 0.1285], ["W", 0.8179, 0.4971, 0.0604], ["Se", 0.4845, 0.1641, 0.9927], ["Se", 0.4859, 0.165, 0.1286], ["W", 0.9848, 0.831, 0.0605], ["Se", 0.6514, 0.4978, 0.9923], ["Se", 0.6517, 0.4979, 0.1285], ["W", 0.9849, 0.3322, 0.0592], ["Se", 0.6506, 0.9967, 0.9926], ["Se", 0.6532, 0.9985, 0.1283], ["O", 0.3794, 0.4114, 0.4016], ["O", 0.776, 0.6481, 0.4419], ["O", 0.8547, 0.0023, 0.6672], ["O", 0.2357, 0.9418, 0.5444], ["Hf", 0.3517, 0.9371, 0.8171], ["O", 0.3727, 0.0318, 0.7446], ["O", 0.9843, 0.0023, 0.4403], ["Hf", 0.5807, 0.1487, 0.7147], ["O", 0.9944, 0.2698, 0.6954], ["O", 0.8471, 0.5389, 0.6945], ["Hf", 0.7054, 0.7177, 0.6152], ["O", 0.0382, 0.303, 0.4439], ["O", 0.4202, 0.85, 0.5568], ["Hf", 0.1083, 0.3633, 0.6182], ["O", 0.7292, 0.26, 0.6568], ["Mg", 0.2225, 0.7527, 0.526], ["O", 0.7262, 0.4468, 0.3571], ["O", 0.5574, 0.5233, 0.641], ["O", 0.1862, 0.3205, 0.5478], ["O", 0.9622, 0.1637, 0.815], ["Hf", 0.0114, 0.6575, 0.6383], ["O", 0.7046, 0.8287, 0.5421], ["O", 0.5082, 0.7533, 0.3233], ["Mg", 0.9932, 0.4369, 0.3063], ["O", 0.8006, 0.0411, 0.4793], ["Mg", 0.4715, 0.8969, 0.294], ["Mg", 0.9802, 0.9654, 0.3575], ["O", 0.2744, 0.2374, 0.7792], ["O", 0.4748, 0.5261, 0.5188], ["Hf", 0.9696, 0.9144, 0.6873], ["Hf", 0.1183, 0.0909, 0.8311], ["Mg", 0.2543, 0.9395, 0.6818], ["Mg", 0.9981, 0.6722, 0.7715], ["Hf", 0.5411, 0.427, 0.5597], ["O", 0.143, 0.0176, 0.643], ["Hf", 0.3198, 0.407, 0.8277], ["O", 0.5779, 0.33, 0.7333], ["O", 0.4489, 0.9069, 0.8841], ["Hf", 0.1377, 0.9549, 0.4638], ["O", 0.2667, 0.6198, 0.3862], ["Hf", 0.8733, 0.6337, 0.3698], ["Hf", 0.5652, 0.7869, 0.7296], ["O", 0.7581, 0.7403, 0.6959], ["O", 0.0526, 0.8016, 0.7116], ["O", 0.6239, 0.7401, 0.4262], ["Mg", 0.6724, 0.28, 0.4714], ["O", 0.9618, 0.9139, 0.8581], ["O", 0.6235, 0.4144, 0.4883], ["O", 0.8005, 0.633, 0.7924], ["Mg", 0.3067, 0.5166, 0.5337], ["O", 0.9845, 0.5965, 0.4386], ["Hf", 0.1763, 0.7363, 0.3864], ["O", 0.6628, 0.1723, 0.4078], ["O", 0.818, 0.9958, 0.3539], ["Mg", 0.6896, 0.8026, 0.3454], ["Mg", 0.8052, 0.2755, 0.5821], ["Hf", 0.3405, 0.2403, 0.3649], ["O", 0.997, 0.4646, 0.6327], ["Hf", 0.014, 0.1723, 0.505], ["Hf", 0.784, 0.7851, 0.8294], ["Hf", 0.4453, 0.0343, 0.4149], ["Hf", 0.6719, 0.536, 0.726], ["O", 0.8403, 0.3892, 0.5139], ["O", 0.2347, 0.3087, 0.6549], ["O", 0.2086, 0.7682, 0.6409], ["O", 0.4794, 0.1815, 0.3511], ["O", 0.3451, 0.3091, 0.2831], ["O", 0.7844, 0.2288, 0.7582], ["Hf", 0.805, 0.8414, 0.4689], ["O", 0.6402, 0.9996, 0.7123], ["Hf", 0.8966, 0.3832, 0.707], ["O", 0.0646, 0.8453, 0.3911], ["O", 0.4896, 0.392, 0.8408], ["Mg", 0.3649, 0.7376, 0.6283], ["O", 0.1064, 0.0709, 0.5312], ["Mg", 0.4602, 0.7434, 0.4017], ["O", 0.2657, 0.0415, 0.8439], ["O", 0.6286, 0.0786, 0.2894], ["Hf", 0.2508, 0.6221, 0.7745], ["Hf", 0.8577, 0.5854, 0.5043], ["Mg", 0.2015, 0.42, 0.3931], ["O", 0.188, 0.2621, 0.8743], ["O", 0.9724, 0.1478, 0.2514], ["O", 0.6563, 0.0787, 0.5726], ["O", 0.6306, 0.7245, 0.8752], ["O", 0.8684, 0.2665, 0.343], ["O", 0.0207, 0.6591, 0.5571], ["Mg", 0.6939, 0.9966, 0.6351], ["O", 0.3077, 0.1096, 0.4304], ["O", 0.284, 0.5424, 0.6121], ["O", 0.3145, 0.5777, 0.8471], ["O", 0.1632, 0.4259, 0.3107], ["O", 0.5318, 0.5923, 0.7483], ["Mg", 0.1541, 0.2505, 0.7258], ["Mg", 0.4357, 0.2248, 0.7933], ["O", 0.0265, 0.0515, 0.7495], ["O", 0.0463, 0.53, 0.7539], ["O", 0.3504, 0.891, 0.3548], ["Mg", 0.0613, 0.9062, 0.5729], ["O", 0.5481, 0.1327, 0.8086], ["Mg", 0.0232, 0.4604, 0.4759], ["O", 0.3639, 0.6748, 0.7051], ["O", 0.9436, 0.2248, 0.5713], ["Hf", 0.6033, 0.9395, 0.5138], ["O", 0.7359, 0.5821, 0.5681], ["O", 0.915, 0.7864, 0.6188], ["Mg", 0.5598, 0.5338, 0.4441], ["O", 0.8208, 0.3742, 0.2632], ["O", 0.5772, 0.7921, 0.6425], ["O", 0.5204, 0.104, 0.4956], ["O", 0.0289, 0.6201, 0.3307], ["Mg", 0.8126, 0.1043, 0.2937], ["O", 0.2526, 0.8564, 0.454], ["O", 0.1475, 0.1472, 0.3457], ["O", 0.8354, 0.7655, 0.3342], ["O", 0.3207, 0.742, 0.2543], ["O", 0.4491, 0.8084, 0.7905], ["Hf", 0.6861, 0.2592, 0.3301], ["O", 0.4191, 0.2284, 0.5756], ["O", 0.4521, 0.0459, 0.6491], ["Mg", 0.2317, 0.1865, 0.5942], ["O", 0.1892, 0.7572, 0.8039], ["Hf", 0.4281, 0.0492, 0.5689], ["O", 0.9512, 0.8083, 0.5052], ["O", 0.2427, 0.4393, 0.7568], ["Mg", 0.3199, 0.6103, 0.3044], ["Mg", 0.8288, 0.1383, 0.405], ["O", 0.2012, 0.5808, 0.5011], ["Mg", 0.1489, 0.2591, 0.2839], ["Mg", 0.4791, 0.7534, 0.8663], ["O", 0.7425, 0.8961, 0.7786], ["Mg", 0.3777, 0.5034, 0.6798], ["Hf", 0.8482, 0.0909, 0.7429], ["O", 0.5152, 0.9069, 0.4415], ["H", 0.421, 0.3627, 0.26], ["H", 0.2454, 0.7406, 0.2367], ["H", 0.8037, 0.4278, 0.2378], ["H", 0.9658, 0.139, 0.2122], ["H", 0.4496, 0.945, 0.9191], ["H", 0.5697, 0.457, 0.8595], ["H", 0.9558, 0.225, 0.8399], ["H", 0.6286, 0.1651, 0.8302]]}, "structure_after_r2scan": {"lattice_angstrom": [[11.424, 0.0, 0.0], [-5.712, 9.894, 0.0], [0.0, 0.0, 24.487]], "sites_fractional": [["W", 0.1281, 0.7398, 0.0604], ["Se", 0.7944, 0.4069, 0.9915], ["Se", 0.7953, 0.4072, 0.1276], ["W", 0.295, 0.0734, 0.0605], ["Se", 0.9619, 0.7402, 0.9917], ["Se", 0.9614, 0.7401, 0.1284], ["W", 0.1286, 0.24, 0.0596], ["Se", 0.7952, 0.906, 0.9915], ["Se", 0.7954, 0.9071, 0.1283], ["W", 0.2947, 0.5725, 0.0607], ["Se", 0.9622, 0.24, 0.9911], ["Se", 0.9616, 0.2411, 0.1273], ["W", 0.4613, 0.9062, 0.0604], ["Se", 0.1295, 0.5742, 0.9917], ["Se", 0.1274, 0.5725, 0.1285], ["W", 0.4617, 0.4064, 0.0605], ["Se", 0.1286, 0.0729, 0.9916], ["Se", 0.1282, 0.0735, 0.1282], ["W", 0.6294, 0.7395, 0.0602], ["Se", 0.2958, 0.4072, 0.9919], ["Se", 0.2942, 0.4056, 0.1288], ["W", 0.7955, 0.0731, 0.0597], ["Se", 0.462, 0.7382, 0.993], ["Se", 0.4626, 0.7398, 0.1285], ["W", 0.6279, 0.2402, 0.0601], ["Se", 0.2939, 0.9068, 0.9925], ["Se", 0.2951, 0.9064, 0.1288], ["W", 0.7949, 0.5736, 0.06], ["Se", 0.4608, 0.2398, 0.9919], ["Se", 0.462, 0.2399, 0.1288], ["W", 0.9618, 0.9067, 0.06], ["Se", 0.6279, 0.5724, 0.9919], ["Se", 0.6288, 0.5732, 0.1287], ["W", 0.9619, 0.4072, 0.0594], ["Se", 0.6286, 0.074, 0.9923], ["Se", 0.629, 0.0735, 0.1283], ["O", 0.3853, 0.3916, 0.4], ["O", 0.7824, 0.6289, 0.4421], ["O", 0.8587, 0.9823, 0.6681], ["O", 0.2428, 0.9239, 0.5447], ["Hf", 0.3556, 0.9177, 0.8185], ["O", 0.3771, 0.0119, 0.746], ["O", 0.9901, 0.9838, 0.4403], ["Hf", 0.5851, 0.1287, 0.7157], ["O", 0.9987, 0.25, 0.6961], ["O", 0.8492, 0.5178, 0.6945], ["Hf", 0.7099, 0.6981, 0.6149], ["O", 0.0441, 0.2835, 0.4436], ["O", 0.4265, 0.8307, 0.5572], ["Hf", 0.1124, 0.3434, 0.6184], ["O", 0.7341, 0.2392, 0.658], ["Mg", 0.2291, 0.7345, 0.5264], ["O", 0.7347, 0.4279, 0.3563], ["O", 0.5607, 0.5048, 0.64], ["O", 0.1912, 0.3018, 0.5474], ["O", 0.9675, 0.145, 0.816], ["Hf", 0.0157, 0.6373, 0.6393], ["O", 0.7087, 0.8087, 0.5418], ["O", 0.5135, 0.7347, 0.3224], ["Mg", 0.9991, 0.4186, 0.3054], ["O", 0.8062, 0.0222, 0.4795], ["Mg", 0.4771, 0.8794, 0.2937], ["Mg", 0.9868, 0.9463, 0.3576], ["O", 0.28, 0.2194, 0.7798], ["O", 0.4802, 0.5075, 0.518], ["Hf", 0.9744, 0.8948, 0.6881], ["Hf", 0.1243, 0.075, 0.832], ["Mg", 0.2586, 0.9202, 0.6827], ["Mg", 0.0045, 0.6546, 0.7734], ["Hf", 0.5463, 0.4082, 0.5586], ["O", 0.1471, 0.9973, 0.6435], ["Hf", 0.3287, 0.391, 0.8275], ["O", 0.583, 0.3107, 0.7349], ["O", 0.446, 0.8834, 0.8869], ["Hf", 0.1436, 0.936, 0.4642], ["O", 0.2716, 0.5997, 0.3847], ["Hf", 0.8795, 0.6154, 0.37], ["Hf", 0.5714, 0.7668, 0.7296], ["O", 0.7601, 0.7197, 0.6962], ["O", 0.0553, 0.7811, 0.7129], ["O", 0.6312, 0.7216, 0.4252], ["Mg", 0.6792, 0.2597, 0.4717], ["O", 0.967, 0.8972, 0.8589], ["O", 0.6277, 0.393, 0.4878], ["O", 0.8051, 0.6137, 0.7937], ["Mg", 0.3113, 0.4979, 0.5334], ["O", 0.991, 0.5773, 0.4388], ["Hf", 0.1814, 0.7164, 0.3872], ["O", 0.6704, 0.153, 0.4076], ["O", 0.825, 0.977, 0.353], ["Mg", 0.6956, 0.7841, 0.3445], ["Mg", 0.8112, 0.2581, 0.5831], ["Hf", 0.3463, 0.2197, 0.3643], ["O", 0.0004, 0.4441, 0.633], ["Hf", 0.0202, 0.1535, 0.5051], ["Hf", 0.7898, 0.7672, 0.8307], ["Hf", 0.4503, 0.0146, 0.4146], ["Hf", 0.6782, 0.517, 0.7271], ["O", 0.8468, 0.371, 0.5146], ["O", 0.2395, 0.2891, 0.655], ["O", 0.2127, 0.7484, 0.6422], ["O", 0.4866, 0.1624, 0.3509], ["O", 0.3497, 0.2829, 0.2812], ["O", 0.7899, 0.2103, 0.7596], ["Hf", 0.8103, 0.8225, 0.4692], ["O", 0.6452, 0.9804, 0.7133], ["Hf", 0.9014, 0.3634, 0.708], ["O", 0.0696, 0.8254, 0.3916], ["O", 0.4958, 0.3713, 0.843], ["Mg", 0.3701, 0.7189, 0.6287], ["O", 0.1113, 0.0513, 0.5317], ["Mg", 0.4657, 0.723, 0.4011], ["O", 0.2712, 0.024, 0.8448], ["O", 0.6363, 0.0597, 0.2888], ["Hf", 0.2571, 0.6034, 0.7749], ["Hf", 0.8651, 0.5678, 0.5046], ["Mg", 0.206, 0.3987, 0.3912], ["O", 0.1972, 0.247, 0.8748], ["O", 0.9807, 0.1249, 0.2485], ["O", 0.6603, 0.0612, 0.5731], ["O", 0.6378, 0.711, 0.8771], ["O", 0.8764, 0.247, 0.3423], ["O", 0.027, 0.6422, 0.558], ["Mg", 0.6985, 0.978, 0.6356], ["O", 0.3127, 0.0903, 0.43], ["O", 0.2871, 0.5233, 0.6119], ["O", 0.3214, 0.5599, 0.8475], ["O", 0.1696, 0.4068, 0.3082], ["O", 0.5358, 0.571, 0.7501], ["Mg", 0.1595, 0.2322, 0.7262], ["Mg", 0.4406, 0.2045, 0.7951], ["O", 0.0323, 0.0326, 0.7504], ["O", 0.0523, 0.5134, 0.7533], ["O", 0.355, 0.8719, 0.3547], ["Mg", 0.0668, 0.8851, 0.5733], ["O", 0.5546, 0.1129, 0.8099], ["Mg", 0.0292, 0.4407, 0.476], ["O", 0.37, 0.655, 0.7053], ["O", 0.9481, 0.2047, 0.5716], ["Hf", 0.6088, 0.9237, 0.5132], ["O", 0.7412, 0.562, 0.5678], ["O", 0.919, 0.7667, 0.6194], ["Mg", 0.5661, 0.5141, 0.4432], ["O", 0.8275, 0.3517, 0.2617], ["O", 0.5824, 0.7732, 0.6431], ["O", 0.5269, 0.0812, 0.4956], ["O", 0.0349, 0.6011, 0.3308], ["Mg", 0.8215, 0.0858, 0.2923], ["O", 0.2582, 0.8375, 0.4542], ["O", 0.1533, 0.1295, 0.3458], ["O", 0.8405, 0.7451, 0.3336], ["O", 0.3271, 0.7273, 0.2521], ["O", 0.4542, 0.7893, 0.7906], ["Hf", 0.6929, 0.2389, 0.3301], ["O", 0.427, 0.2097, 0.5759], ["O", 0.4565, 0.0254, 0.6501], ["Mg", 0.2381, 0.1665, 0.5948], ["O", 0.1946, 0.7381, 0.8055], ["Hf", 0.4348, 0.0306, 0.5696], ["O", 0.9565, 0.7892, 0.5052], ["O", 0.2459, 0.4201, 0.7574], ["Mg", 0.3243, 0.5938, 0.3031], ["Mg", 0.8373, 0.1193, 0.4045], ["O", 0.2077, 0.5639, 0.5], ["Mg", 0.1564, 0.2392, 0.2823], ["Mg", 0.4845, 0.7368, 0.8662], ["O", 0.7485, 0.876, 0.779], ["Mg", 0.383, 0.4842, 0.6786], ["Hf", 0.8531, 0.0716, 0.7436], ["O", 0.5196, 0.886, 0.4409], ["H", 0.4274, 0.3337, 0.2585], ["H", 0.2495, 0.7284, 0.2379], ["H", 0.8089, 0.4048, 0.2365], ["H", 0.9717, 0.0962, 0.2112], ["H", 0.4879, 0.9482, 0.9158], ["H", 0.5808, 0.4395, 0.8577], ["H", 0.9621, 0.2078, 0.8406], ["H", 0.6397, 0.1485, 0.8286]]}, "definitions": "The barrier for holes is the channel's valence edge less the insulator's, and that for electrons is the insulator's conduction edge less the channel's. By our own rule, the glass's valence edge passes over one filled level for every 20 anions, which in oxides usually puts it 0.2 to 0.7 eV under the highest, and with nitrogen can put it further. Its conduction edge passes over up to as many empty levels that are spread over fewer than ten atoms.", "run_times": ["r²SCAN and HSE06 on the channel in our DFT code, 2 runs (3 to 12 atoms): 24 to 45 s each on 16 vCPUs (AMD EPYC, Intel Xeon).", "melt, quench and vibrations of the glass with PET-MAD, 6 runs (110 atoms): 1,648 to 2,528 s each on 4 vCPUs (AMD EPYC).", "r²SCAN relaxation of the glass in our DFT code, 6 runs (110 atoms): 123 to 495 s each on 16 vCPUs (AMD EPYC, Intel Xeon).", "levels of the glass in our DFT code, once with HSE06 and twice with dielectric-dependent PBE0, 6 runs (110 atoms): 381 to 506 s each on 16 vCPUs (AMD EPYC).", "melt and quench of the film with PET-MAD, 16 runs (142 atoms): 811 to 3,202 s each on 4 vCPUs (AMD EPYC, Intel Xeon).", "relaxation of the sheet on the film with PET-MAD and D3, 16 runs (178 atoms): 383 to 1,352 s each on 4 vCPUs (AMD EPYC).", "r²SCAN+rVV10 relaxation of the stack in our DFT code, 16 runs (178 atoms): 99 to 812 s each on 16 vCPUs (AMD EPYC, Intel Xeon)."]}